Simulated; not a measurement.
{"formula": "CrOCl", "space_group": "Pmmn", "property": "relaxed structure and ground state", "method": {"name": "HSEsol", "program": "dft", "in_general": "The crystal is relaxed with density functional theory in a plane-wave PAW code, using HSEsol, a hybrid of PBEsol with a quarter of exact exchange at short range, with spin. DFT starts from a learned potential's guess (PET-MAD or PET-OMat) where that lies near the starting structure, and from the starting structure too where the guess goes far. A few collinear magnetic orders are tried wherever a moment survives, and the relaxation keeps the starting symmetry unless such an order lowers it. All this is at 0 K, for perfectly ordered crystals, without zero-point energy, spin–orbit coupling, a Hubbard U or long-range dispersion forces. Here r²SCAN relaxes each crystal first and searches its magnetic orders. HSEsol then relaxes it again on a coarser k-mesh, and its energy is corrected to the usual mesh by the change that r²SCAN shows between the two. In HSE06, where we tested it, that leaves an error of about 2 meV per atom in an insulator, and up to 20 in a metal. Where both functionals give a crystal no moments and a gap of over 0.15 eV, and r²SCAN shows that the coarser mesh displaces its structure, that is corrected in the same way.", "caveats": ["HSEsol keeps HSE06's screening length, which HSE06's authors chose partly by its agreement with 13 solids' measured band gaps, and this crystal may have been among them."]}, "structure": {"origin_choice": 2, "cell": {"a": 3.157, "b": 3.828, "c": 8.21}, "sites": [["Cr", "2a", 0.25, 0.25, 0.1007], ["O", "2b", 0.25, 0.75, 0.0498], ["Cl", "2b", 0.25, 0.75, 0.6949]], "relaxed_in": "HSEsol", "starting_structure": "a calculated one from the Materials Project", "before_relaxation": {"space_group": "Pmmn", "origin_choice": 2, "cell": {"a": 3.19, "b": 3.867, "c": 7.952}, "sites": [["Cr", "2a", 0.25, 0.25, 0.106], ["O", "2b", 0.25, 0.75, 0.0522], ["Cl", "2b", 0.25, 0.75, 0.6814]]}}, "values": {"volume_Å3_per_atom": 16.54, "density_g_per_cm3": 3.46, "formation_energy_eV_per_atom": -1.995, "band_gap_eV": 3.27, "least_direct_gap_eV": 3.49, "magnetic_order": "ferromagnetic", "net_spin_moment_μB_per_formula_unit": 3.0, "largest_atomic_spin_moment_μB": 2.45}, "notes_on_the_results": {"notes": ["Relaxed CrOCl: space group Pmmn, 6 atoms in the primitive cell, 16.54 Å³ per atom, 3.46 g/cm³", "Neighbours: Cr has 4 O (2 at 1.96 and 2 at 2.00 Å) and 2 Cl at 2.30 Å [CrO₄Cl₂ octahedron, angles 82 to 104°]. O has 4 Cr (2 at 1.96 and 2 at 2.00 Å). Cl has 2 Cr at 2.30 Å (87° apart). The shortest Cr–Cr distance is 2.98 Å.", "The strongest bonds, judged by their lengths, form layers, and the shortest contact between those is Cl–Cl at 4.05 Å.", "Formation energy: −1.995 eV per atom, from antiferromagnetic bcc Cr (space group Im-3m), O₂ molecules and Cl₂ molecules.", "Magnetism: undecided, since HSEsol can't rank its best parallel and opposed orders. The results here are for the one that is ferromagnetic, with a net moment of 3.00 μB per formula unit (μ₀M = 0.705 T). The pairs that O bridges at over 140° are Cr–O–Cr at 3.83 Å (155°). The moments within atomic spheres, whose radii are about 0.4 of each atom's shortest bond and so grow with it, are Cr 2.45 μB. r²SCAN searched the magnetic orders from ten collinear starts, and its best with opposed spins was then relaxed in HSEsol too. In HSEsol that lies within 0.1 meV per Cr of parallel spins, which is too little to rank them. In r²SCAN itself, the best order with opposed spins lies within 0.1 meV per Cr of parallel spins.", "r²SCAN had relaxed the crystal to 16.48 Å³ per atom.", "Band gap (HSEsol): 3.27 eV, indirect, from the zone-boundary point k = (0, 0, 0.5) to a point near k = (0.3, 0, 0.5). Both edges belong to the majority spin. The least direct gap within one spin is 3.49 eV, at the zone-boundary point k = (0, 0, 0.5). On this structure r²SCAN's gap is 1.65 eV, and its least direct gap within one spin is 1.81 eV. Here k is in the reciprocal axes of the conventional cell."]}, "run_times": {"this_calculation": ["r²SCAN single point, 16 runs: from 3 s (6 atoms, 60 k-points, light settings) to 10 s (12 atoms, 200 k-points, spin-polarised) on 4 vCPUs (AMD EPYC), summing to 91 s.", "r²SCAN relaxation (6 atoms, 80 k-points, spin-polarised, 8 steps): 10 s on 4 vCPUs (AMD EPYC).", "r²SCAN relaxation, 5 runs (spin-polarised): from 4 s (6 atoms, 448 k-points, 2 steps) to 11 s (24 atoms, 24 k-points, 7 steps) on 16 vCPUs (AMD EPYC), summing to 38 s.", "HSEsol single point, 4 runs (spin-polarised): from 25 s (6 atoms, 72 k-points) to 3.2 min (12 atoms, 36 k-points) on 16 vCPUs (AMD EPYC), summing to 5.9 min.", "PBEsol+U single point, 2 runs (spin-polarised): 4 s (6 atoms, 30 k-points) and 5 s (12 atoms, 18 k-points) on 4 vCPUs (AMD EPYC).", "HSEsol relaxation, 2 runs (spin-polarised): 4.2 min (6 atoms, 72 k-points, 8 steps) and 5.8 min (12 atoms, 36 k-points, 7 steps) on 16 vCPUs (AMD EPYC).", "r²SCAN single point with band energies (6 atoms, 378 k-points, bands at 126 k-points, spin-polarised): 7 s on 16 vCPUs (AMD EPYC).", "r²SCAN single point with band energies (6 atoms, 378 k-points, bands at 12 k-points, spin-polarised): 9 s on 4 vCPUs (AMD EPYC).", "HSEsol single point with band energies (6 atoms, 72 k-points, bands at 2 k-points, spin-polarised): 44 s on 16 vCPUs (AMD EPYC).", "Together these used 4.8 vCPU-hours."]}}